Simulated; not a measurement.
{"formula": "AgBrCl6", "space_group": "P-1", "property": "effective masses", "method": {"name": "r²SCAN+rVV10 without spin–orbit coupling or phonons, as the bare bands' conductivity masses, averaged over each edge's carriers at 300 K", "program": "The DFT code and BoltzTraP2 26.3.1"}, "notes": ["A carrier's mass is the harmonic mean over directions.", "The distance to the next band is the least at one k-point, among the states within 0.1 eV of the edge.", "Coordinates of k are in the reciprocal axes of the conventional cell.", "The remaining notes are on the crystal's structure and ground state.", "r²SCAN+rVV10 puts Cu's and Ag's filled d levels too high, so such a compound's gap is typically 1 to 2 eV too narrow, and can close."], "caution": "Some of these results are doubtful; see the notes after them.", "values": {"electron_mass_mₑ": 0.47, "electron_masses_by_direction_mₑ": {"at 9° from [1−10]": 0.17, "at 26° from a": 2.2, "at 15° from the normal to the ab plane": 8.3}, "electron_density_of_states_mass_mₑ": 1.3, "effective_density_of_conduction_states_at_300_K_per_cm3": 3.6e+19, "conduction_bottom_at": "zone-boundary point k = (0.5, 0, 0)", "distance_to_the_next_conduction_band_eV": 0.88, "hole_mass_mₑ": 2.5, "hole_masses_by_direction_mₑ": {"at 6° from the normal to the bc plane": 1.1, "at 9° from the normal to the ab plane": 4.9, "at 6° from b": 8.9}, "hole_density_of_states_mass_mₑ": 5.4, "effective_density_of_valence_states_at_300_K_per_cm3": 3.1e+20, "valence_top_at": "zone-boundary point k = (0, 0.5, 0)", "distance_to_the_next_valence_band_eV": 0.26}, "structure": {"cell": {"a": 3.949, "b": 7.937, "c": 6.817, "alpha": 100.22, "beta": 86.48, "gamma": 75.19}, "sites": [["Ag", "1a", 0, 0, 0], ["Br", "1c", 0, 0.5, 0], ["Cl", "2i", 0.0451, 0.8856, 0.556], ["Cl", "2i", 0.3923, 0.1943, 0.9157], ["Cl", "2i", 0.2483, 0.5554, 0.7002]], "relaxed_in": "r²SCAN+rVV10", "starting_structure": "a calculated one from the Alexandria database"}, "ground_state": {"method": "r²SCAN+rVV10", "program": "dft", "energy_above_hull_meV_per_atom": 85, "magnetic_order": "none"}, "notes_on_the_results": {"notes": ["HSE06 puts the valence top at zone-boundary point k = (0, 0, 0.5), so the holes' masses may differ from these.", "The gap of these bands, 0.73 eV, is well under HSE06's with spin–orbit coupling, 1.52, so a light band's mass is probably too light.", "The remaining notes are on the crystal's structure and ground state.", "The crystal's relaxation moved far from the starting structure.", "The crystal's strongest bonds, judged by their lengths, formed chains before its relaxation, and now form a three-dimensional network."], "on_the_method": {"known_error": "These bands' gap is far from HSE06's, which our tests don't cover, and a light band's mass can then be off by a factor of two or more."}}, "run_times": {"this_property": ["r²SCAN+rVV10 single point with band energies, 5 runs (8 atoms, 128 k-points): from 4 s (bands at 151 k-points) to 16 s (bands at 320 k-points) on 16 vCPUs, summing to 50 s.", "r²SCAN+rVV10 single point with band energies (8 atoms, 128 k-points, bands at 1 k-point): 15 s on 4 vCPUs (Intel Xeon).", "BoltzTraP2, band interpolation and Boltzmann transport (8 atoms, 4 bands, 671 irreducible k-points): 12 s on 4 vCPUs (Intel Xeon).", "Together these used 15 vCPU-minutes."]}}